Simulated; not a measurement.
{"formula": "BiMnO3", "space_group": "P2_1/c", "property": "magnetic ground state among collinear orders", "method": {"name": "r²SCAN+U (U = 1.7 eV on Mn)", "program": "dft", "known_error": "On oxides and halides with a U in our tests, it told rightly whether a magnet has a net moment or is an antiferromagnet in 158 of 184, missed measured ordered moments by 0.3 μB on average, and gave an order to 10 of 11 that really have none. Its competing phases and elements may have used any of our builds. Put on one zero, their energies agreed within 0.13 meV per atom in nine of ten, but about one magnetic run in fifty ended in another state."}, "notes": ["The moments are spins alone, and a site's is that within a sphere whose radius is about 0.4 of its atom's shortest bond.", "A label such as Mn1 counts that element's sites, in the structure's order.", "The values with spin–orbit coupling rest on a further run, with no atom moved and the spins started along c. All the others leave it out.", "In our tests on oxides, the gap in r²SCAN with a U missed measured ones by 0.5 eV on average, and was about as often too wide as too narrow."], "caution": "Some of these results are doubtful; see the notes after them.", "values": {"magnetic_order": "ferromagnetic", "kind_of_order_is_decided_in_this_method": true, "net_moment_μB_per_formula_unit": 4.0, "magnetisation_T": 0.76, "site_moments_μB": {"Mn1": 3.43, "Mn2": 3.39, "Mn3": 3.4, "O3": -0.03}, "with_spin_orbit": {"sizes_of_spin_moments_μB": {"Mn": 3.4}, "net_spin_moment_μB_per_formula_unit": 3.99}, "without_it_on_the_same_k_points": {"sizes_of_spin_moments_μB": {"Mn": 3.4}, "net_spin_moment_μB_per_formula_unit": 4.0}, "list_of_orders": [{"order": "parallel spins", "energy_meV_per_magnetic_atom": 0}, {"order": "spins opposed in 1/4 of the Mn1–Mn3 pairs at 3.80 Å, 1/4 of the Mn2–Mn3 pairs at 3.85 Å and none at 3.95 Å", "energy_meV_per_magnetic_atom": 18.0}, {"order": "spins opposed in none of the Mn1–Mn3 pairs at 3.80 Å, all of the Mn2–Mn3 pairs at 3.85 Å and all at 3.95 Å", "energy_meV_per_magnetic_atom": 44}, {"order": "spins opposed in all of the Mn1–Mn3 pairs at 3.80 Å, all of the Mn2–Mn3 pairs at 3.85 Å and all at 3.95 Å", "energy_meV_per_magnetic_atom": 110}]}, "measured": ["Measured on BiMnO3 (C2/c): net moment 0.78 μB/atom (at 5 K).", "Measured on BiMnO3 (monoclinic distorted perovskite, C2/c): saturation moment per atom 0.784 μB (magnetization).", "Measured on BiMnO3 (monoclinic distorted perovskite, C2/c): saturation moment per atom 0.72 μB (ceramic, 5 K, magnetometry).", "Measured on BiMnO3 (monoclinic perovskite, C2/c): saturation moment per atom 0.78 μB (ceramic, 5 K, magnetization).", "Measured on BiMnO3 (monoclinic perovskite, C2/c): saturation moment per atom 0.72 μB.", "Measured on BiMnO3 (phase not stated): saturation moment per atom 0.72 μB (bulk, low temperature, per perovskite unit cell)."], "structure": {"cell": {"a": 9.684, "b": 5.521, "c": 9.898, "beta": 111.13}, "sites": [["Bi", "4e", 0.1133, 0.0328, 0.3755], ["Bi", "4e", 0.3775, 0.0247, 0.1412], ["Mn", "2a", 0, 0, 0], ["Mn", "2d", 0.5, 0, 0.5], ["Mn", "4e", 0.253, 0.0218, 0.7416], ["O", "4e", 0.1016, 0.6706, 0.106], ["O", "4e", 0.1315, 0.0663, 0.8915], ["O", "4e", 0.1426, 0.1766, 0.1617], ["O", "4e", 0.3369, 0.0584, 0.5608], ["O", "4e", 0.39, 0.7367, 0.3289], ["O", "4e", 0.4173, 0.2452, 0.3404]], "relaxed_in": "r²SCAN+U (U = 1.7 eV on Mn)", "starting_structure": "a calculated one from the Materials Project"}, "ground_state": {"method": "r²SCAN+U", "program": "dft", "energy_above_hull_meV_per_atom": 22}, "notes_on_the_results": {"notes": ["By their coarse meshes of k-points, the list's energies can be several meV off.", "The pairs that O bridges at over 140° are Mn–O–Mn at 3.80 to 4.13 Å (145 to 161°).", "This is the lowest state found from 11 collinear starts. The list's distances and energies, per Mn, are from rougher runs with fewer k-points, on the structure relaxed from parallel spins. With the two compared states relaxed and with the full k-points, the best other state of short period (spins opposed in none of the Mn1–Mn3 pairs at 3.80 Å, all of Mn2–Mn3 at 3.85 Å and all at 3.95 Å) lies 37 meV per Mn higher. An order that turns over less often, as with two layers up and two down, or unevenly, as with one spin in four, lies closer to parallel spins, at +15.2 meV per Mn with the full k-points, but isn't counted as the best other state. The list leaves out further states, from +51 up.", "The electrons with a U may settle in several states, and this is the lowest that a search found in this cell.", "The ground state's band edges weren't searched for again with spin–orbit coupling, so its gap with that may be too wide."]}}